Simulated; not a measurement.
{"material": "amorphous B₀.₈Ba₀.₂O₁.₄ on monolayer WSe₂", "family": "amorphous insulators on monolayer channels", "design": {"channel": "WSe2", "host": "B", "guest": "Ba", "share": 0.2, "nitrogen": 0}, "what": "one periodic stack of amorphous B₀.₈Ba₀.₂O₁.₄ and monolayer WSe₂, with two interfaces", "formula": "Ba12W12B48H8O88Se24", "method": "A stack is periodic, with one perfect trigonal prismatic sheet of 12 formula units between the two faces of a film of the insulator. The film was melted and quenched alone by the learned potential PET-MAD, with every mass set to 25 u, and four hydrogens on each face, which extra anions balance (two H₂O in an oxide). Restraints kept it within 21 Å, the anions apart, and each hydrogen on an anion near its face. That potential, with D3's dispersion, laid the sheet on the film and set the stack's height. Then r²SCAN+rVV10 relaxed its atoms for up to about eight steps at Γ, and r²SCAN at one other k-point lined up the sheet and the film's middle by the potentials at their atoms. The insulator's edges are medians over 6 cells of the glass alone, which PET-MAD quenched and r²SCAN relaxed. They are from PBE0 with 1/ε∞ of exact exchange, in one snapshot of PET-MAD's zero-point and 300 K vibrations. The sheet is cut from the 2H crystal, as r²SCAN+rVV10 relaxes that. Its edges are the free sheet's in HSE06, each moved as spin–orbit coupling moves r²SCAN's. The code is our DFT code, but for the crystal, the spin–orbit shifts and the glass's ε∞, which are VASP's.", "check_against_measurements": {"summary": "This method failed its check, against 20 barriers for holes by photoemission on MoS₂ and WS₂ of one or more layers. A change of insulator was 1.31 eV off (root mean square), where 0.5 was allowed and predicting no change gives 1.28. The values were 1.0 eV off, and the worst, one each of TiO₂ and ZnO, 2.5 eV. Three changes of channel on silica were 0.95 eV off, against 0.57. Six conduction edges by internal photoemission were from 0.4 eV too low to 1.4 eV too high. These figures are from before hydrogen was tethered to the anions in the melt. The channel's gap, which the barrier for electrons subtracts, is unchecked, as are the density, the permittivity and the bonds.", "properties": {}}, "caveats": ["The barriers rest on the dipoles of the film's faces, which the potential and the assumed amount of hydrogen set, and the standard errors leave that out. The potential feels no long-range field, and nothing keeps a film unpolarised. So a stack's barriers are for the film's middle, between faces whose own can differ by 2 eV. An insulator that is grown on a sheet may meet it quite differently, and its screening of the sheet's gap isn't included.", "A stack has a gap if r²SCAN gives it over 0.3 eV at its one k-point. The others are averaged in, and the mean is unsound if they are the majority.", "By our own rule, a cell is partly crystallised if its cations' strongest Bragg peak is over half a perfect crystal's. Glassy ones have 0.15 to 0.4 of it, and some lie between.", "The hybrid's gaps of these glasses can miss those of real films by about 2 eV either way. Silica's is 9.9 eV against a measured 8.9 (Afanas'ev and Stesmans, 2000).", "The quick quench leaves defects in some films, such as molecules of water, or silicon with under four anions."], "this_stack": {"electron_barrier_ev": 3.032, "hole_barrier_ev": 3.589, "r2scan_gap_at_one_k_point_ev": 2.269}, "mean_of_all_stacks": {"electron_barrier_ev": 2.662, "hole_barrier_ev": 3.962, "percent_with_a_gap": 100.0}, "partly_crystallised": false, "strongest_bragg_peak_of_the_cations": 0.101, "closest_pair_across_without_hydrogen": {"atoms": "Se–O", "angstrom": 3.16}, "hydrogens_on_no_anion": 0, "oxygens_with_two_or_more_hydrogens": 1, "quench_ps": 16.2, "structure_from_learned_potential": {"lattice_angstrom": [[11.424, 0.0, 0.0], [-5.712, 9.894, 0.0], [0.0, 0.0, 27.494]], "sites_fractional": [["W", 0.16, 0.6637, 0.0499], ["Se", 0.8259, 0.328, 0.9904], ["Se", 0.8274, 0.3304, 0.111], ["W", 0.3265, 0.996, 0.0504], ["Se", 0.9934, 0.6621, 0.9888], ["Se", 0.9925, 0.6631, 0.1095], ["W", 0.1591, 0.1616, 0.0502], ["Se", 0.8263, 0.8295, 0.9893], ["Se", 0.8268, 0.8284, 0.1104], ["W", 0.3268, 0.4957, 0.0502], ["Se", 0.9928, 0.1625, 0.9899], ["Se", 0.9931, 0.1622, 0.1111], ["W", 0.4924, 0.8291, 0.0511], ["Se", 0.1599, 0.4957, 0.9898], ["Se", 0.1602, 0.4971, 0.1104], ["W", 0.4945, 0.329, 0.0505], ["Se", 0.1608, 0.9964, 0.9894], ["Se", 0.1586, 0.9948, 0.1104], ["W", 0.6607, 0.6617, 0.0499], ["Se", 0.3271, 0.3289, 0.9899], ["Se", 0.3265, 0.328, 0.1105], ["W", 0.8266, 0.9956, 0.0506], ["Se", 0.4932, 0.6629, 0.9901], ["Se", 0.4945, 0.6618, 0.1105], ["W", 0.6597, 0.1622, 0.0512], ["Se", 0.3276, 0.8298, 0.9898], ["Se", 0.3254, 0.8294, 0.1111], ["W", 0.8263, 0.4959, 0.0498], ["Se", 0.4942, 0.1623, 0.9901], ["Se", 0.493, 0.162, 0.1114], ["W", 0.993, 0.8291, 0.0494], ["Se", 0.6596, 0.4951, 0.9892], ["Se", 0.661, 0.4961, 0.1109], ["W", 0.9931, 0.3288, 0.0505], ["Se", 0.6587, 0.9946, 0.991], ["Se", 0.66, 0.9951, 0.1115], ["O", 0.8113, 0.487, 0.7881], ["O", 0.1415, 0.2568, 0.2742], ["B", 0.5849, 0.527, 0.7512], ["B", 0.8439, 0.7528, 0.2587], ["O", 0.4151, 0.6872, 0.7973], ["O", 0.5428, 0.9733, 0.2304], ["B", 0.438, 0.3763, 0.4437], ["B", 0.0981, 0.202, 0.5344], ["B", 0.3241, 0.0589, 0.7639], ["B", 0.2445, 0.6572, 0.6129], ["B", 0.8482, 0.1203, 0.5294], ["O", 0.9115, 0.5808, 0.3552], ["O", 0.0589, 0.6834, 0.2164], ["B", 0.0676, 0.7039, 0.6525], ["O", 0.7162, 0.2018, 0.3774], ["O", 0.2958, 0.6956, 0.5611], ["O", 0.1857, 0.7397, 0.6265], ["O", 0.3131, 0.5239, 0.5191], ["O", 0.5781, 0.3677, 0.609], ["Ba", 0.0994, 0.8755, 0.3704], ["O", 0.4569, 0.107, 0.7809], ["B", 0.8718, 0.5892, 0.4063], ["O", 0.9623, 0.127, 0.7023], ["B", 0.0503, 0.9096, 0.6449], ["O", 0.0034, 0.7769, 0.6361], ["O", 0.098, 0.4697, 0.3539], ["O", 0.7702, 0.4522, 0.4227], ["B", 0.7165, 0.6665, 0.4378], ["Ba", 0.514, 0.2553, 0.3401], ["B", 0.3186, 0.7962, 0.3125], ["O", 0.505, 0.461, 0.2716], ["O", 0.7413, 0.0862, 0.6753], ["B", 0.5955, 0.0134, 0.6911], ["O", 0.9068, 0.8701, 0.2329], ["O", 0.1047, 0.2317, 0.6322], ["O", 0.3563, 0.6711, 0.6429], ["O", 0.0855, 0.571, 0.8619], ["B", 0.2394, 0.5823, 0.532], ["O", 0.8603, 0.2531, 0.5256], ["O", 0.0478, 0.9941, 0.6114], ["O", 0.1573, 0.2591, 0.7965], ["O", 0.625, 0.3332, 0.8375], ["B", 0.6377, 0.8582, 0.7166], ["O", 0.2477, 0.7077, 0.3484], ["O", 0.3375, 0.5595, 0.3609], ["O", 0.6813, 0.5983, 0.7869], ["O", 0.2618, 0.8689, 0.2945], ["B", 0.6621, 0.0775, 0.3868], ["O", 0.0354, 0.6972, 0.5194], ["O", 0.191, 0.2988, 0.7127], ["B", 0.9294, 0.0519, 0.3665], ["B", 0.8093, 0.6095, 0.7906], ["O", 0.7334, 0.0158, 0.5178], ["Ba", 0.9111, 0.2875, 0.2974], ["B", 0.5334, 0.7925, 0.8169], ["O", 0.0851, 0.482, 0.2345], ["O", 0.3718, 0.0274, 0.3953], ["Ba", 0.9913, 0.9708, 0.7751], ["O", 0.8159, 0.6807, 0.4048], ["B", 0.4657, 0.7808, 0.6619], ["O", 0.9123, 0.7213, 0.2925], ["O", 0.6084, 0.9529, 0.3949], ["O", 0.6876, 0.2614, 0.7647], ["O", 0.9007, 0.4709, 0.5456], ["Ba", 0.5366, 0.8134, 0.4983], ["B", 0.7062, 0.36, 0.7983], ["O", 0.1348, 0.2969, 0.4983], ["O", 0.7765, 0.9148, 0.7119], ["O", 0.4588, 0.5179, 0.7592], ["O", 0.1433, 0.5125, 0.6096], ["B", 0.3328, 0.4786, 0.3992], ["O", 0.9628, 0.1167, 0.5412], ["Ba", 0.9712, 0.3638, 0.4364], ["O", 0.4183, 0.0789, 0.2575], ["B", 0.074, 0.5846, 0.2245], ["B", 0.2934, 0.9656, 0.2584], ["B", 0.1991, 0.3489, 0.7572], ["O", 0.7755, 0.0044, 0.2729], ["O", 0.6709, 0.556, 0.4697], ["B", 0.2663, 0.4073, 0.4857], ["B", 0.068, 0.2514, 0.6796], ["B", 0.1452, 0.1418, 0.6125], ["O", 0.1128, 0.5383, 0.5108], ["O", 0.0362, 0.3604, 0.6783], ["O", 0.4745, 0.1616, 0.5555], ["O", 0.6541, 0.1908, 0.2704], ["O", 0.9017, 0.9358, 0.3533], ["B", 0.0173, 0.5715, 0.5268], ["B", 0.4656, 0.8357, 0.2414], ["O", 0.4229, 0.4301, 0.3993], ["O", 0.549, 0.7457, 0.6899], ["O", 0.3862, 0.9225, 0.474], ["B", 0.5631, 0.1542, 0.7494], ["B", 0.3794, 0.5676, 0.7751], ["O", 0.2293, 0.1342, 0.3255], ["O", 0.3676, 0.3659, 0.483], ["B", 0.8278, 0.0496, 0.6942], ["O", 0.6556, 0.7386, 0.4348], ["O", 0.2669, 0.159, 0.642], ["B", 0.3811, 0.977, 0.4351], ["B", 0.8462, 0.6015, 0.3188], ["O", 0.9216, 0.7259, 0.7941], ["O", 0.5179, 0.8821, 0.8444], ["Ba", 0.3232, 0.4836, 0.2227], ["B", 0.6353, 0.541, 0.275], ["B", 0.239, 0.089, 0.6847], ["Ba", 0.4035, 0.4375, 0.652], ["O", 0.1941, 0.9443, 0.2266], ["B", 0.5457, 0.0855, 0.2533], ["O", 0.6034, 0.4718, 0.7121], ["O", 0.9755, 0.1715, 0.8501], ["B", 0.5248, 0.2647, 0.5816], ["O", 0.59, 0.9368, 0.7358], ["O", 0.189, 0.1858, 0.5623], ["B", 0.0426, 0.7442, 0.4714], ["B", 0.1001, 0.281, 0.837], ["O", 0.4278, 0.7344, 0.212], ["O", 0.5023, 0.9125, 0.6555], ["O", 0.5348, 0.3347, 0.441], ["B", 0.058, 0.4484, 0.8689], ["O", 0.0139, 0.6112, 0.687], ["Ba", 0.1325, 0.6934, 0.7815], ["O", 0.5564, 0.1127, 0.7027], ["B", 0.8902, 0.2078, 0.8733], ["O", 0.3237, 0.1347, 0.7233], ["O", 0.7147, 0.509, 0.3061], ["B", 0.8943, 0.3499, 0.5593], ["O", 0.4339, 0.8079, 0.293], ["O", 0.9278, 0.3385, 0.8823], ["O", 0.6585, 0.8058, 0.8112], ["O", 0.7631, 0.1058, 0.885], ["O", 0.1512, 0.4017, 0.8589], ["O", 0.2495, 0.4563, 0.4369], ["O", 0.7063, 0.6717, 0.2537], ["O", 0.9939, 0.6429, 0.4355], ["Ba", 0.7712, 0.3964, 0.6773], ["O", 0.9163, 0.3345, 0.6069], ["O", 0.957, 0.1697, 0.3771], ["Ba", 0.6235, 0.7679, 0.3465], ["O", 0.1003, 0.875, 0.4631], ["O", 0.1212, 0.9634, 0.6886], ["O", 0.2161, 0.9599, 0.7845], ["B", 0.2201, 0.5734, 0.3547], ["O", 0.2431, 0.4846, 0.7662], ["Ba", 0.2385, 0.9464, 0.552], ["B", 0.0394, 0.4075, 0.6326], ["B", 0.6631, 0.4451, 0.4468], ["B", 0.1844, 0.1951, 0.3002], ["H", 0.8242, 0.9693, 0.2545], ["H", 0.7054, 0.0007, 0.2514], ["H", 0.0048, 0.9162, 0.2349], ["H", 0.1347, 0.8443, 0.2226], ["H", 0.714, 0.1427, 0.9012], ["H", 0.5476, 0.2427, 0.8346], ["H", 0.6048, 0.9536, 0.8556], ["H", 0.662, 0.7235, 0.8028]]}, "structure_after_r2scan": {"lattice_angstrom": [[11.424, 0.0, 0.0], [-5.712, 9.894, 0.0], [0.0, 0.0, 27.494]], "sites_fractional": [["W", 0.1044, 0.6299, 0.0428], ["Se", 0.7706, 0.2958, 0.983], ["Se", 0.771, 0.2961, 0.104], ["W", 0.2711, 0.9621, 0.043], ["Se", 0.9377, 0.6286, 0.9815], ["Se", 0.937, 0.6292, 0.1034], ["W", 0.1039, 0.1284, 0.043], ["Se", 0.7711, 0.796, 0.9816], ["Se", 0.7707, 0.7951, 0.1033], ["W", 0.2709, 0.4622, 0.0425], ["Se", 0.9377, 0.1294, 0.9823], ["Se", 0.9371, 0.1282, 0.1039], ["W", 0.4373, 0.7963, 0.0427], ["Se", 0.1039, 0.4626, 0.9823], ["Se", 0.1048, 0.4632, 0.1037], ["W", 0.4383, 0.2958, 0.0428], ["Se", 0.1046, 0.9624, 0.982], ["Se", 0.1036, 0.9612, 0.1035], ["W", 0.6047, 0.6288, 0.0422], ["Se", 0.2709, 0.2951, 0.9821], ["Se", 0.2713, 0.2955, 0.1035], ["W", 0.7704, 0.962, 0.0428], ["Se", 0.4373, 0.6293, 0.9816], ["Se", 0.4387, 0.6296, 0.1025], ["W", 0.6041, 0.1284, 0.0434], ["Se", 0.2706, 0.7957, 0.9817], ["Se", 0.2714, 0.7961, 0.1038], ["W", 0.771, 0.4629, 0.0429], ["Se", 0.4381, 0.1288, 0.9822], ["Se", 0.4375, 0.1288, 0.1039], ["W", 0.9373, 0.7952, 0.0425], ["Se", 0.6045, 0.4619, 0.9817], ["Se", 0.6045, 0.463, 0.1036], ["W", 0.9377, 0.2956, 0.0432], ["Se", 0.6039, 0.9622, 0.9821], ["Se", 0.6041, 0.9615, 0.1039], ["O", 0.8319, 0.497, 0.7884], ["O", 0.1625, 0.2767, 0.272], ["B", 0.6054, 0.5321, 0.7565], ["B", 0.8557, 0.7585, 0.2528], ["O", 0.4427, 0.6878, 0.8068], ["O", 0.5686, 0.9841, 0.2345], ["B", 0.4329, 0.3603, 0.4411], ["B", 0.0846, 0.1996, 0.5403], ["B", 0.3387, 0.0758, 0.7673], ["B", 0.2751, 0.6483, 0.6143], ["B", 0.8548, 0.1555, 0.5291], ["O", 0.9241, 0.6124, 0.3574], ["O", 0.073, 0.6995, 0.2075], ["B", 0.1038, 0.7102, 0.6481], ["O", 0.7234, 0.2007, 0.3801], ["O", 0.3352, 0.6707, 0.5636], ["O", 0.2136, 0.7316, 0.6198], ["O", 0.321, 0.4897, 0.5171], ["O", 0.5946, 0.3464, 0.6202], ["Ba", 0.1107, 0.889, 0.3663], ["O", 0.4704, 0.129, 0.7861], ["B", 0.8734, 0.5981, 0.4085], ["O", 0.9772, 0.1337, 0.7124], ["B", 0.0696, 0.9113, 0.6469], ["O", 0.0488, 0.7911, 0.6301], ["O", 0.0997, 0.4802, 0.3575], ["O", 0.767, 0.4555, 0.417], ["B", 0.714, 0.6636, 0.445], ["Ba", 0.5313, 0.2661, 0.338], ["B", 0.3316, 0.8021, 0.3123], ["O", 0.5141, 0.4745, 0.2722], ["O", 0.7574, 0.0924, 0.6844], ["B", 0.6116, 0.016, 0.7001], ["O", 0.9205, 0.8701, 0.2241], ["O", 0.1068, 0.2307, 0.6398], ["O", 0.3837, 0.6724, 0.6485], ["O", 0.0809, 0.603, 0.8622], ["B", 0.2652, 0.5629, 0.5328], ["O", 0.8671, 0.2872, 0.532], ["O", 0.0472, 0.9937, 0.6178], ["O", 0.151, 0.2727, 0.8013], ["O", 0.6385, 0.3578, 0.838], ["B", 0.6544, 0.8619, 0.7264], ["O", 0.2571, 0.7159, 0.3485], ["O", 0.3389, 0.5643, 0.3661], ["O", 0.7063, 0.613, 0.7894], ["O", 0.2727, 0.8685, 0.2902], ["B", 0.6681, 0.0766, 0.39], ["O", 0.0959, 0.7204, 0.5155], ["O", 0.2071, 0.3078, 0.7182], ["B", 0.9323, 0.0552, 0.3629], ["B", 0.8339, 0.6217, 0.79], ["O", 0.7621, 0.0675, 0.4998], ["Ba", 0.9348, 0.3042, 0.2934], ["B", 0.5577, 0.7961, 0.8266], ["O", 0.1184, 0.5168, 0.2367], ["O", 0.381, 0.0314, 0.3909], ["Ba", 0.0052, 0.9822, 0.7839], ["O", 0.8173, 0.6889, 0.4122], ["B", 0.4867, 0.7816, 0.6701], ["O", 0.9249, 0.7312, 0.2881], ["O", 0.6118, 0.9513, 0.3981], ["O", 0.7047, 0.2675, 0.7711], ["O", 0.9495, 0.5139, 0.5546], ["Ba", 0.5563, 0.8482, 0.5033], ["B", 0.7236, 0.3739, 0.8009], ["O", 0.1202, 0.2753, 0.4983], ["O", 0.7927, 0.92, 0.7202], ["O", 0.4766, 0.5143, 0.7662], ["O", 0.1768, 0.5024, 0.6167], ["B", 0.3313, 0.4741, 0.4013], ["O", 0.9514, 0.1382, 0.5532], ["Ba", 0.9682, 0.359, 0.4377], ["O", 0.4391, 0.0849, 0.26], ["B", 0.0974, 0.6101, 0.2216], ["B", 0.3141, 0.9716, 0.2559], ["B", 0.2112, 0.3609, 0.7622], ["O", 0.8154, 0.0303, 0.261], ["O", 0.6625, 0.5415, 0.471], ["B", 0.2549, 0.3752, 0.4835], ["B", 0.0792, 0.2557, 0.6875], ["B", 0.1429, 0.1416, 0.6182], ["O", 0.1407, 0.5372, 0.5137], ["O", 0.0447, 0.363, 0.6858], ["O", 0.4857, 0.134, 0.5695], ["O", 0.6753, 0.2053, 0.272], ["O", 0.8988, 0.9347, 0.353], ["B", 0.0641, 0.5935, 0.5293], ["B", 0.4953, 0.8466, 0.246], ["O", 0.4317, 0.4386, 0.4012], ["O", 0.5653, 0.7468, 0.701], ["O", 0.3996, 0.9466, 0.4737], ["B", 0.5778, 0.1633, 0.7561], ["B", 0.4037, 0.5718, 0.7818], ["O", 0.2426, 0.1443, 0.3216], ["O", 0.3422, 0.3167, 0.4764], ["B", 0.8433, 0.0553, 0.7035], ["O", 0.6528, 0.7366, 0.4454], ["O", 0.2709, 0.1595, 0.6441], ["B", 0.3915, 0.9899, 0.4326], ["B", 0.8564, 0.6222, 0.3194], ["O", 0.9471, 0.7375, 0.7899], ["O", 0.5352, 0.882, 0.8534], ["Ba", 0.3408, 0.4957, 0.2172], ["B", 0.6446, 0.5561, 0.2749], ["B", 0.2496, 0.0905, 0.687], ["Ba", 0.4223, 0.435, 0.6589], ["O", 0.2246, 0.9585, 0.2211], ["B", 0.5682, 0.0956, 0.256], ["O", 0.6229, 0.4742, 0.7178], ["O", 0.9585, 0.197, 0.8497], ["B", 0.5395, 0.2391, 0.595], ["O", 0.607, 0.9406, 0.7453], ["O", 0.1771, 0.1825, 0.5667], ["B", 0.0611, 0.7479, 0.4694], ["B", 0.0855, 0.3025, 0.8374], ["O", 0.4696, 0.7464, 0.2174], ["O", 0.5223, 0.9133, 0.6641], ["O", 0.5339, 0.3251, 0.4374], ["B", 0.0452, 0.477, 0.8661], ["O", 0.0486, 0.6258, 0.6851], ["Ba", 0.1635, 0.7168, 0.7802], ["O", 0.567, 0.1106, 0.7111], ["B", 0.8717, 0.2371, 0.8689], ["O", 0.3379, 0.1443, 0.7246], ["O", 0.7212, 0.5325, 0.3107], ["B", 0.9207, 0.3841, 0.5666], ["O", 0.4524, 0.8184, 0.2968], ["O", 0.9111, 0.3692, 0.8762], ["O", 0.6854, 0.8149, 0.8205], ["O", 0.7419, 0.1378, 0.8788], ["O", 0.1357, 0.4271, 0.856], ["O", 0.2364, 0.4295, 0.436], ["O", 0.7182, 0.6781, 0.2489], ["O", 0.9862, 0.6322, 0.4409], ["Ba", 0.8006, 0.4043, 0.6851], ["O", 0.9386, 0.3576, 0.6133], ["O", 0.9672, 0.1766, 0.3706], ["Ba", 0.6217, 0.7571, 0.355], ["O", 0.1063, 0.8755, 0.4576], ["O", 0.137, 0.9619, 0.6914], ["O", 0.2315, 0.9782, 0.7887], ["B", 0.224, 0.5808, 0.3573], ["O", 0.2683, 0.4985, 0.77], ["Ba", 0.2358, 0.9749, 0.5471], ["B", 0.0613, 0.4134, 0.6395], ["B", 0.66, 0.4394, 0.4437], ["B", 0.202, 0.2105, 0.2971], ["H", 0.8503, 0.9819, 0.2423], ["H", 0.7341, 0.0171, 0.2441], ["H", 0.0181, 0.9136, 0.2259], ["H", 0.16, 0.86, 0.2154], ["H", 0.6894, 0.1772, 0.8902], ["H", 0.5587, 0.2687, 0.8359], ["H", 0.618, 0.9633, 0.8626], ["H", 0.6881, 0.7336, 0.8093]]}, "definitions": "The barrier for holes is the channel's valence edge less the insulator's, and that for electrons is the insulator's conduction edge less the channel's. By our own rule, the glass's valence edge passes over one filled level for every 20 anions, which in oxides usually puts it 0.2 to 0.7 eV under the highest, and with nitrogen can put it further. Its conduction edge passes over up to as many empty levels that are spread over fewer than ten atoms.", "run_times": ["r²SCAN and HSE06 on the channel in our DFT code, 2 runs (3 to 12 atoms): 24 to 45 s each on 16 vCPUs (AMD EPYC, Intel Xeon).", "melt, quench and vibrations of the glass with PET-MAD, 6 runs (120 atoms): 1,248 to 2,331 s each on 4 vCPUs (AMD EPYC, Intel Xeon).", "r²SCAN relaxation of the glass in our DFT code, 6 runs (120 atoms): 449 to 1,392 s each on 16 vCPUs (AMD EPYC, Intel Xeon).", "levels of the glass in our DFT code, once with HSE06 and twice with dielectric-dependent PBE0, 6 runs (120 atoms): 232 to 1,377 s each on 16 vCPUs (AMD EPYC, Intel Xeon).", "melt and quench of the film with PET-MAD, 16 runs (156 atoms): 1,257 to 3,129 s each on 4 vCPUs (AMD EPYC, Intel Xeon).", "relaxation of the sheet on the film with PET-MAD and D3, 16 runs (192 atoms): 306 to 1,503 s each on 4 vCPUs (AMD EPYC, Intel Xeon).", "r²SCAN+rVV10 relaxation of the stack in our DFT code, 16 runs (192 atoms): 70 to 248 s each on 16 vCPUs (AMD EPYC, Intel Xeon)."]}